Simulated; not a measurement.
{"formula": "Mg2Pt3In2", "space_group": "R-3m", "property": "plasma frequency and Fermi velocity", "method": {"name": "r²SCAN", "program": "The DFT code and BoltzTraP2 26.3.1", "known_error": "In our tests on 28 metals, its plasma frequencies missed the measured ones by 13% in the median and were mostly too high, most of all in the magnets Fe and FeSn, at 1.7 and 2.6 times the measured."}, "notes": ["BoltzTraP2 interpolated the bands from 169 irreducible k-points. The sums over the Fermi surface are at 300 K, without spin–orbit coupling. The plasma frequency is Drude's, unscreened. All electrons are taken to have one mean free path λ, which isn't calculated. Correlations that make electrons heavier are left out."], "values": {"plasma_frequency_eV": 5.31, "rms_fermi_velocity_1e5_m_per_s": 9.31, "resistivity_times_mean_free_path_1e-16_ohm_m2": 17.0, "lowest_plasma_frequency_eV": 2.56, "highest_plasma_frequency_eV": 6.25, "resistivity_times_mean_free_path_along_best_axis_1e-16_ohm_m2": 12.5, "resistivity_times_mean_free_path_along_worst_axis_1e-16_ohm_m2": 58.2}, "structure": {"cell": {"a": 4.549, "c": 21.608}, "sites": [["Mg", "6c", 0, 0, 0.1301], ["Pt", "3a", 0, 0, 0], ["Pt", "6c", 0, 0, 0.254], ["In", "6c", 0, 0, 0.3859]], "relaxed_in": "r²SCAN", "starting_structure": "a calculated one from the Alexandria database"}, "ground_state": {"method": "r²SCAN", "program": "dft", "energy_above_hull_meV_per_atom": 72, "magnetic_order": "none"}, "notes_on_the_results": {"notes": ["The plasma frequency is 6.25 eV in the ab plane and 2.56 along c, with a root mean square of 5.31. On their own k-mesh, these sums have 0.23 states per eV and atom at the Fermi level.", "The resistivity times λ is 12.5 × 10⁻¹⁶ Ω m² in the ab plane and 58.2 along c, with a harmonic mean of 17.0."]}, "run_times": {"this_property": ["r²SCAN single point with band energies, 2 runs (7 atoms, 392 k-points): 11 s (bands at 80 k-points) and 17 s (bands at 169 k-points) on 4 vCPUs (AMD EPYC).", "r²SCAN single point with band energies (7 atoms, 392 k-points, bands at 320 k-points): 9 s on 16 vCPUs (AMD EPYC).", "BoltzTraP2, band interpolation and Boltzmann transport, 2 runs (7 atoms, 4 bands): 6 s (80 irreducible k-points) and 7 s (169 irreducible k-points) on 4 vCPUs (AMD EPYC).", "Together these used 5.1 vCPU-minutes."]}}